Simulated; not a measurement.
{"formula": "LaYSe3", "space_group": "Pnma", "property": "surface energy and band edges", "of": {"face": "(1 0 1)", "termination": "La (out of LaSe2), with 2 Se (out of LaSe2) at 0.87 Å and Se at 1.73 Å beneath it as cut"}, "method": {"name": "r²SCAN+rVV10 on a slab, with HSE06 for the band edges that are marked so", "program": "dft", "known_error": "In our tests on ten faces, ionisation energies were on average 0.4 eV off in HSE06 and 0.8 in r²SCAN, and up to 1.1 and 1.7 too low (MgO), and seven faces' affinities 0.3 and 0.4 eV off on average, and up to 0.9 and 1.2; the surface energy is untested."}, "notes": ["The cut isn't flat, but goes round some atoms.", "The cut breaks 8.0 La–Se (3.10 to 3.29 Å) and 8.0 Y–Se (2.91 to 3.11 Å) bonds per nm², for the two new faces together.", "The slab is bare and stoichiometric. A learned potential (PET-OMat) chose its cut and starting positions, from which r²SCAN+rVV10 relaxed it, with its middle held. A reconstruction may have been missed."], "caution": "The crystal's structure or ground state is in some doubt; see the notes after the results.", "structure": {"cell": {"a": 7.782, "b": 4.198, "c": 16.047}, "sites": [["La", "4c", 0.1396, 0.25, 0.2001], ["Y", "4c", 0.272, 0.25, 0.9567], ["Se", "4c", 0.0099, 0.25, 0.3951], ["Se", "4c", 0.1526, 0.25, 0.7846], ["Se", "4c", 0.3742, 0.25, 0.5602]], "relaxed_in": "r²SCAN+rVV10", "starting_structure": "a calculated one from the Alexandria database", "slab": {"atoms": 60, "thickness_A": 21.0, "surface_cell": {"a": 4.2, "b": 17.83, "gamma": 90.0}}}, "values": {"surface_energy_J_per_m2": 0.67, "ionisation_energy_eV": 4.6, "electron_affinity_eV": 3.75, "ionisation_energy_hse06_eV": 4.79, "electron_affinity_hse06_eV": 3.6, "gap_at_face_eV": 0.86, "tensile_surface_stress_averaged_over_directions_N_per_m": 0.3, "outer_atoms_move_out_from_slab_middle_A": {"La": -0.49}}, "ground_state": {"method": "r²SCAN+rVV10", "program": "dft", "energy_above_hull_meV_per_atom": 3, "magnetic_order": "none"}, "notes_on_the_results": {"notes": ["The remaining notes are on the crystal's structure and ground state.", "At its size, the gap in r²SCAN+rVV10 is typically 20 to 40% too narrow, by our tests, and can be under half the real one."]}, "run_times": {"this_property": ["The learned potential PET-OMat, first guess at the structure, which DFT may not use (20 atoms): 11 s on 4 vCPUs (AMD EPYC).", "The learned potential PET-OMat, screening and relaxations of candidate slabs, 3 runs (at most 128 atoms): from 34 s (1 face) to 8.6 min (15 faces) on 16 vCPUs, summing to 10 min.", "r²SCAN+rVV10 relaxation in a fixed cell, 6 runs (cell with vacuum): from 17 s (20 atoms, 18 k-points, 5 steps) to 90 s (60 atoms, 12 k-points, 6 steps) on 16 vCPUs (AMD EPYC), summing to 5.8 min.", "r²SCAN+rVV10 single point, 11 runs: from 9 s (40 atoms, 4 k-points, cell with vacuum) to 90 s (60 atoms, 14 k-points, cell with vacuum) on 16 vCPUs, summing to 5.4 min.", "r²SCAN+rVV10 single point (20 atoms, 12 k-points, cell with vacuum): 21 s on 4 vCPUs (Intel Xeon).", "r²SCAN+rVV10 single point with band energies, 3 runs (cell with vacuum): from 63 s (40 atoms, 28 k-points, bands at 26 k-points) to 2.0 min (60 atoms, 14 k-points, bands at 21 k-points) on 16 vCPUs (AMD EPYC), summing to 4.6 min.", "r²SCAN+rVV10 single point with band energies, 2 runs (20 atoms, bands at 1 k-point): 22 s (30 k-points) and 31 s (42 k-points) on 4 vCPUs (Intel Xeon).", "HSE06 single point with band energies (20 atoms, 30 k-points, bands at 1 k-point): 31 s on 32 vCPUs (AMD EPYC).", "HSE06 single point, 3 runs (cell with vacuum): from 73 s (20 atoms, 12 k-points) to 82 s (40 atoms, 4 k-points) on 16 vCPUs (AMD EPYC), summing to 3.9 min.", "Together these used 8.4 vCPU-hours.", "These runs were for 3 cuts of its faces together."]}}